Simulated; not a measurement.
{"formula": "K3GdF6", "space_group": "P2_1/c", "property": "the optical frequencies, with the atoms that move in each", "method": {"name": "lattice dynamics at Γ, starting from the crystal as relaxed in LDA", "program": "our DFT code", "run_in": "LDA", "as_run": ["Our DFT code calculated the vibrations at Γ by perturbation theory in LDA, for the relaxed crystal, in its magnetic order."], "in_general": "The harmonic frequencies at the zone centre of the primitive cell are calculated in the ground state's own method and magnetic order, for a metal or an insulator. They leave out the longitudinal shift, anharmonicity and the rest of the zone, so they can't show that a crystal is stable. Against 15 or more crystals' measurements, r²SCAN's and HSE06's highest frequency was typically 2 or 3% off, more if soft. Our DFT code gives the force constants, or VASP the forces on displaced atoms, from which our own scripts take them. The scripts impose the crystal's symmetry and the acoustic sum rule, and find the modes."}, "notes": ["Our DFT code calculated the vibrations at Γ by perturbation theory in LDA, for the relaxed crystal, in its magnetic order."], "values": {"lowest_optical_vibration_at_Γ_in_cm⁻¹": 21, "highest_vibration_at_Γ_without_the_longitudinal_shift_in_cm⁻¹": 475}, "structure": {"cell": {"a": 6.168, "b": 6.447, "c": 10.481, "beta": 123.74}, "sites": [["K", "2a", 0, 0, 0], ["K", "4e", 0.2171, 0.0591, 0.7408], ["Gd", "2d", 0.5, 0, 0.5], ["F", "4e", 0.1607, 0.1814, 0.4455], ["F", "4e", 0.2408, 0.7291, 0.4168], ["F", "4e", 0.402, 0.0706, 0.2696]], "relaxed_in": "LDA", "starting_structure": "a calculated one from the Materials Project"}, "notes_on_the_results": {"notes": ["Optical vibrations at Γ in cm⁻¹, each with the element that has the largest share of its kinetic energy: 21 (53% F), 33 (61% F), 54 (65% F), 55 (78% F), 61 (56% Gd), 65 (47% Gd), 77 (59% K), 80 (59% F), 81 (75% F), 88 (52% K), 106 (51% K), 107 (52% K), 108 (67% F), 113 (70% K), 115 (77% K), 117 (47% K), 125 (58% F), 126 (53% F), 132 (50% F), 133 (44% F), 135 (62% K), 142 (59% F), 148 (44% K), 155 (69% F), 159 (77% K), 160 (58% K), 161 (49% K), 165 (64% K), 167 (67% F), 174 (47% K), 179 (52% F), 188 (77% K), 194 (67% F), 198 (68% F), 203 (85% F), 214 (55% K), 214 (92% F), 221 (86% F), 221 (89% F), 222 (97% F), 224 (52% K), 227 (47% F), 232 (83% F), 242 (67% F), 245 (99% F), 358 (86% F), 362 (85% F), 364 (84% F), 372 (100% F), 380 (82% F), 383 (100% F), 386 (100% F), 389 (84% F), 395 (83% F), 408 (99% F), 472 (100% F), 475 (100% F). In a polar crystal these are the transverse frequencies.", "Each element's frequency in cm⁻¹, if one of its atoms moved in every primitive cell, all in step, with the other atoms held, as a root mean square over sites and directions: K 149, Gd 176 and F 260. The root mean square of all the frequencies at Γ, with the three acoustic ones as zero, is 224 cm⁻¹."]}, "run_times": {"this_calculation": ["Our DFT code, LDA DFPT Γ-point phonons with their ground state (20 atoms, 36 k-points, spin-polarised): 5.3 min on 16 vCPUs (AMD EPYC)."]}}